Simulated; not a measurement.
{"material": "Zn₀.₂₅Cd₀.₄₃₇₅Mg₀.₃₁₂₅Se/AlAs₀.₆₂₅Sb₀.₃₇₅ on InP(110)", "family": "junctions between semiconductors of different families", "design": {"substrate": "InP", "face": "110", "first": "Zn0.25Cd0.4375Mg0.3125Se", "second": "AlAs0.625Sb0.375"}, "junction": "Zn₀.₂₅Cd₀.₄₃₇₅Mg₀.₃₁₂₅Se/AlAs₀.₆₂₅Sb₀.₃₇₅ on InP(110)", "substrate": "InP", "face": "110", "method": "VASP. Each layer is strained to the substrate's lattice and relaxed in r²SCAN+rVV10. Its band edges are HSE06's, plus the shift that spin–orbit coupling gives the valence edge in r²SCAN. A superlattice of the two, relaxed in r²SCAN, lines them up. An alloy's conduction edge is the centre of its lowest unfolded valley. Its valence edge comes from the centre of its cell's three top levels, split again by the standard three-band formula, with its parents' calculated splitting under this strain and the cell's own strength of spin–orbit coupling.", "check_against_measurements": {"summary": "Against 14 measured junctions between families, the barrier for holes missed by 0.38 eV on average and by up to 0.75. Ten have germanium or its tin alloy as one side, six of them from one laboratory, and all ten steps came out too large in size. Only two join a III–V to a II–VI, and both came out about 0.2 eV too small. The other two, with silicon and copper chloride, came out 0.6 eV too small, and silicon-rich layers were left out of these rules after that was seen. Ten were measured on (001), where the offset depends on the interface's make-up, and all were calculated on (110). Barriers for electrons missed by 0.34 on average, their changes were no better than predicting none, and the gaps weren't scored.", "properties": {"barrier for holes": {"bar": "missed, with values 0.38 eV off on average against a bar of 0.34, though its error in a change is 0.17 where predicting no change has 0.49", "least_change_taken_as_resolved": "0.65 eV"}}, "failed": {"barrier for electrons": "an error in a change of 0.34 eV, against a bar of 0.17 and 0.33 for predicting no change"}}, "limits": "The atoms are at rest and the interfaces abrupt. Each layer is taken as coherent and uniform, whether or not it could be grown so. This method's gaps are mostly too small, by up to about 0.3 eV in cubic III–V compounds, 0.5 in cubic II–VI ones and 0.9 in ZnO, so it can close a narrow gap that is really open. Real interfaces between families mix and dope each other, which is left out. Against the centre of the top levels in cells of 256 atoms, in r²SCAN without spin–orbit coupling, an alloy's valence edge was mostly within 0.04 eV, but up to 0.12 too low in alloys of very unlike anions, whose highest, partly localised level lay up to 0.18 above it. The small cell also mixes the valleys, so the conduction edge can lie 0.3 eV above the cell's lowest level, and is then uncertain by about 0.1.", "definition": "A barrier is the step in energy that a carrier meets in passing from the first layer into the second, as the mean of the superlattice's two interfaces. For electrons it is the second layer's conduction edge less the first's, and for holes the first layer's valence edge less the second's.", "barriers_eV": {"HSE06": {"electrons": 0.634, "holes": -1.173}, "HSE06 with spin–orbit coupling": {"electrons": 0.634, "holes": -1.199}}, "alignment_as_calculated": "of type II, with electrons in the first layer and holes in the second, whose edges lie 0.93 eV apart, though its smaller barrier is near enough to zero for the method's error to change the type", "first_layer": {"material": "Zn0.25Cd0.4375Mg0.3125Se", "cell": "one special quasirandom structure of 32 atoms", "unstrained_a_by_Vegards_law_A": 5.942, "mean_strain_in_plane_percent": -0.96, "strain_along_growth_axis_percent": 0.89, "mean_tensile_stress_in_plane_GPa": -0.7, "mean_bond_lengths_A": {"Cd–Se": 2.636, "Mg–Se": 2.554, "Zn–Se": 2.463}, "band_gap_eV": {"HSE06": 2.237, "HSE06 with spin–orbit coupling": 2.133}, "HSE06_valleys_above_conduction_edge_eV": {"Γ": [0.0], "L": [1.63, 1.63, 1.52, 1.51], "X": [1.71, 1.7, 1.6], "Δ": [1.85, 1.85, 1.76]}, "splitting_of_top_two_valence_bands_from_its_parents_under_this_strain_eV": 0.057, "small_cells_own_highest_level_above_the_valence_edge_eV": 0.003, "structure_before_relaxing": {"cell_A": [[8.323, 0.0, 0.0], [0.0, 11.77, 0.0], [0.0, 0.0, 8.452]], "symbols": ["Cd", "Se", "Mg", "Se", "Mg", "Se", "Cd", "Se", "Cd", "Se", "Zn", "Se", "Cd", "Se", "Mg", "Se", "Mg", "Se", "Zn", "Se", "Mg", "Se", "Cd", "Se", "Cd", "Se", "Zn", "Se", "Zn", "Se", "Cd", "Se"], "positions_A": [[0.0, 0.0, 1.056], [0.0, 1.471, 3.17], [2.081, 2.942, 3.17], [2.081, 4.414, 1.056], [0.0, 0.0, 5.282], [0.0, 1.471, 7.396], [2.081, 2.942, 7.396], [2.081, 4.414, 5.282], [0.0, 5.885, 1.056], [0.0, 7.356, 3.17], [2.081, 8.828, 3.17], [2.081, 10.299, 1.056], [0.0, 5.885, 5.282], [0.0, 7.356, 7.396], [2.081, 8.828, 7.396], [2.081, 10.299, 5.282], [4.161, 0.0, 1.056], [4.161, 1.471, 3.17], [6.242, 2.942, 3.17], [6.242, 4.414, 1.056], [4.161, 0.0, 5.282], [4.161, 1.471, 7.396], [6.242, 2.942, 7.396], [6.242, 4.414, 5.282], [4.161, 5.885, 1.056], [4.161, 7.356, 3.17], [6.242, 8.828, 3.17], [6.242, 10.299, 1.056], [4.161, 5.885, 5.282], [4.161, 7.356, 7.396], [6.242, 8.828, 7.396], [6.242, 10.299, 5.282]]}, "structure_after_relaxing": {"cell_A": [[8.323, 0.0, 0.0], [0.0, 11.77, 0.0], [0.0, 0.0, 8.478]], "symbols": ["Cd", "Se", "Mg", "Se", "Mg", "Se", "Cd", "Se", "Cd", "Se", "Zn", "Se", "Cd", "Se", "Mg", "Se", "Mg", "Se", "Zn", "Se", "Mg", "Se", "Cd", "Se", "Cd", "Se", "Zn", "Se", "Zn", "Se", "Cd", "Se"], "positions_A": [[0.01, -0.023, 1.141], [-0.066, 1.581, 3.253], [2.092, 2.953, 3.192], [2.08, 4.372, 1.101], [-0.001, -0.023, 5.241], [0.001, 1.378, 7.372], [2.115, 2.954, 7.372], [2.2, 4.482, 5.224], [-0.021, 5.936, 1.132], [-0.001, 7.564, 3.192], [2.107, 8.854, 3.208], [2.147, 10.174, 1.128], [-0.013, 5.914, 5.243], [0.052, 7.376, 7.421], [2.126, 8.835, 7.382], [2.082, 10.261, 5.228], [4.162, -0.026, 1.13], [4.202, 1.505, 3.181], [6.201, 2.941, 3.205], [6.233, 4.318, 1.175], [4.158, -0.019, 5.233], [4.162, 1.292, 7.421], [6.209, 2.955, 7.388], [6.129, 4.425, 5.178], [4.174, 5.955, 1.118], [4.163, 7.458, 3.294], [6.216, 8.843, 3.214], [6.186, 10.211, 1.181], [4.181, 5.929, 5.233], [4.131, 7.259, 7.296], [6.216, 8.855, 7.391], [6.238, 10.293, 5.182]]}}, "second_layer": {"material": "AlAs0.625Sb0.375", "cell": "one special quasirandom structure of 32 atoms", "unstrained_a_by_Vegards_law_A": 5.853, "mean_strain_in_plane_percent": 0.55, "strain_along_growth_axis_percent": -0.35, "mean_tensile_stress_in_plane_GPa": 0.8, "mean_bond_lengths_A": {"Al–As": 2.487, "Al–Sb": 2.637}, "band_gap_eV": {"HSE06": 1.698, "HSE06 with spin–orbit coupling": 1.568}, "HSE06_valleys_above_conduction_edge_eV": {"X": [0.02, 0.02, 0.0], "Δ": [0.12, 0.12, 0.08], "Γ": [0.43], "L": [0.44, 0.44, 0.5, 0.51]}, "splitting_of_top_two_valence_bands_from_its_parents_under_this_strain_eV": 0.044, "small_cells_own_highest_level_above_the_valence_edge_eV": 0.095, "structure_before_relaxing": {"cell_A": [[8.323, 0.0, 0.0], [0.0, 11.77, 0.0], [0.0, 0.0, 8.25]], "symbols": ["Al", "As", "Al", "As", "Al", "As", "Al", "As", "Al", "As", "Al", "As", "Al", "As", "Al", "Sb", "Al", "As", "Al", "As", "Al", "As", "Al", "Sb", "Al", "Sb", "Al", "Sb", "Al", "Sb", "Al", "Sb"], "positions_A": [[0.0, 0.0, 1.031], [0.0, 1.471, 3.094], [2.081, 2.942, 3.094], [2.081, 4.414, 1.031], [0.0, 0.0, 5.156], [0.0, 1.471, 7.219], [2.081, 2.942, 7.219], [2.081, 4.414, 5.156], [0.0, 5.885, 1.031], [0.0, 7.356, 3.094], [2.081, 8.828, 3.094], [2.081, 10.299, 1.031], [0.0, 5.885, 5.156], [0.0, 7.356, 7.219], [2.081, 8.828, 7.219], [2.081, 10.299, 5.156], [4.161, 0.0, 1.031], [4.161, 1.471, 3.094], [6.242, 2.942, 3.094], [6.242, 4.414, 1.031], [4.161, 0.0, 5.156], [4.161, 1.471, 7.219], [6.242, 2.942, 7.219], [6.242, 4.414, 5.156], [4.161, 5.885, 1.031], [4.161, 7.356, 3.094], [6.242, 8.828, 3.094], [6.242, 10.299, 1.031], [4.161, 5.885, 5.156], [4.161, 7.356, 7.219], [6.242, 8.828, 7.219], [6.242, 10.299, 5.156]]}, "structure_after_relaxing": {"cell_A": [[8.323, 0.0, 0.0], [0.0, 11.77, 0.0], [0.0, 0.0, 8.248]], "symbols": ["Al", "As", "Al", "As", "Al", "As", "Al", "As", "Al", "As", "Al", "As", "Al", "As", "Al", "Sb", "Al", "As", "Al", "As", "Al", "As", "Al", "Sb", "Al", "Sb", "Al", "Sb", "Al", "Sb", "Al", "Sb"], "positions_A": [[0.103, 0.106, 1.031], [0.031, 1.536, 3.055], [2.061, 2.962, 3.083], [2.048, 4.359, 1.031], [0.006, 0.221, 5.155], [0.031, 1.536, 7.256], [2.061, 2.962, 7.228], [2.028, 4.346, 5.155], [0.015, 5.824, 1.031], [0.049, 7.294, 3.058], [1.979, 8.853, 2.976], [2.043, 10.367, 1.031], [0.113, 5.929, 5.155], [0.049, 7.294, 7.253], [1.979, 8.853, 7.335], [2.05, 10.355, 5.155], [4.046, 0.065, 1.031], [4.125, 1.535, 3.056], [6.255, 2.864, 2.982], [6.284, 4.362, 1.031], [4.155, 0.175, 5.155], [4.125, 1.535, 7.255], [6.255, 2.864, 7.328], [6.272, 4.369, 5.155], [4.163, 5.652, 1.031], [4.129, 7.312, 3.056], [6.359, 8.731, 3.09], [6.266, 10.357, 1.031], [4.029, 5.759, 5.155], [4.129, 7.312, 7.254], [6.359, 8.731, 7.22], [6.274, 10.359, 5.155]]}}, "superlattice_before_relaxing": {"cell_A": [[8.323, 0.0, 0.0], [0.0, 11.77, 0.0], [0.0, 0.0, 33.453]], "symbols": ["Cd", "Se", "Mg", "Se", "Mg", "Se", "Cd", "Se", "Cd", "Se", "Zn", "Se", "Cd", "Se", "Mg", "Se", "Mg", "Se", "Zn", "Se", "Mg", "Se", "Cd", "Se", "Cd", "Se", "Zn", "Se", "Zn", "Se", "Cd", "Se", "Cd", "Se", "Mg", "Se", "Mg", "Se", "Cd", "Se", "Cd", "Se", "Zn", "Se", "Cd", "Se", "Mg", "Se", "Mg", "Se", "Zn", "Se", "Mg", "Se", "Cd", "Se", "Cd", "Se", "Zn", "Se", "Zn", "Se", "Cd", "Se", "Al", "As", "Al", "As", "Al", "As", "Al", "As", "Al", "As", "Al", "As", "Al", "As", "Al", "Sb", "Al", "As", "Al", "As", "Al", "As", "Al", "Sb", "Al", "Sb", "Al", "Sb", "Al", "Sb", "Al", "Sb", "Al", "As", "Al", "As", "Al", "As", "Al", "As", "Al", "As", "Al", "As", "Al", "As", "Al", "Sb", "Al", "As", "Al", "As", "Al", "As", "Al", "Sb", "Al", "Sb", "Al", "Sb", "Al", "Sb", "Al", "Sb"], "positions_A": [[0.01, 11.747, 1.141], [8.256, 1.581, 3.253], [2.092, 2.953, 3.192], [2.08, 4.372, 1.101], [8.322, 11.747, 5.241], [0.001, 1.378, 7.372], [2.115, 2.954, 7.372], [2.2, 4.482, 5.224], [8.301, 5.936, 1.132], [8.322, 7.564, 3.192], [2.107, 8.854, 3.208], [2.147, 10.174, 1.128], [8.31, 5.914, 5.243], [0.052, 7.376, 7.421], [2.126, 8.835, 7.382], [2.082, 10.261, 5.228], [4.162, 11.744, 1.13], [4.202, 1.505, 3.181], [6.201, 2.941, 3.205], [6.233, 4.318, 1.175], [4.158, 11.751, 5.233], [4.162, 1.292, 7.421], [6.209, 2.955, 7.388], [6.129, 4.425, 5.178], [4.174, 5.955, 1.118], [4.163, 7.458, 3.294], [6.216, 8.843, 3.214], [6.186, 10.211, 1.181], [4.181, 5.929, 5.233], [4.131, 7.259, 7.296], [6.216, 8.855, 7.391], [6.238, 10.293, 5.182], [0.01, 11.747, 9.619], [8.256, 1.581, 11.731], [2.092, 2.953, 11.67], [2.08, 4.372, 9.579], [8.322, 11.747, 13.719], [0.001, 1.378, 15.85], [2.115, 2.954, 15.85], [2.2, 4.482, 13.702], [8.301, 5.936, 9.61], [8.322, 7.564, 11.671], [2.107, 8.854, 11.686], [2.147, 10.174, 9.606], [8.31, 5.914, 13.721], [0.052, 7.376, 15.9], [2.126, 8.835, 15.86], [2.082, 10.261, 13.706], [4.162, 11.744, 9.608], [4.202, 1.505, 11.659], [6.201, 2.941, 11.684], [6.233, 4.318, 9.654], [4.158, 11.751, 13.711], [4.162, 1.292, 15.899], [6.209, 2.955, 15.867], [6.129, 4.425, 13.656], [4.174, 5.955, 9.596], [4.163, 7.458, 11.773], [6.216, 8.843, 11.692], [6.186, 10.211, 9.659], [4.181, 5.929, 13.711], [4.131, 7.259, 15.774], [6.216, 8.855, 15.87], [6.238, 10.293, 13.66], [0.103, 0.106, 17.987], [0.031, 1.536, 20.011], [2.061, 2.962, 20.039], [2.048, 4.359, 17.987], [0.006, 0.221, 22.112], [0.031, 1.536, 24.212], [2.061, 2.962, 24.184], [2.028, 4.346, 22.112], [0.015, 5.824, 17.987], [0.049, 7.294, 20.014], [1.979, 8.853, 19.932], [2.043, 10.367, 17.987], [0.113, 5.929, 22.112], [0.049, 7.294, 24.209], [1.979, 8.853, 24.291], [2.05, 10.355, 22.112], [4.046, 0.065, 17.987], [4.125, 1.535, 20.012], [6.255, 2.864, 19.938], [6.284, 4.362, 17.987], [4.155, 0.175, 22.112], [4.125, 1.535, 24.211], [6.255, 2.864, 24.285], [6.272, 4.369, 22.112], [4.163, 5.652, 17.987], [4.129, 7.312, 20.012], [6.359, 8.731, 20.046], [6.266, 10.357, 17.987], [4.029, 5.759, 22.112], [4.129, 7.312, 24.211], [6.359, 8.731, 24.177], [6.274, 10.359, 22.112], [0.103, 0.106, 26.236], [0.031, 1.536, 28.259], [2.061, 2.962, 28.287], [2.048, 4.359, 26.236], [0.006, 0.221, 30.36], [0.031, 1.536, 32.46], [2.061, 2.962, 32.433], [2.028, 4.346, 30.36], [0.015, 5.824, 26.236], [0.049, 7.294, 28.263], [1.979, 8.853, 28.18], [2.043, 10.367, 26.236], [0.113, 5.929, 30.36], [0.049, 7.294, 32.457], [1.979, 8.853, 32.539], [2.05, 10.355, 30.36], [4.046, 0.065, 26.236], [4.125, 1.535, 28.261], [6.255, 2.864, 28.187], [6.284, 4.362, 26.236], [4.155, 0.175, 30.36], [4.125, 1.535, 32.459], [6.255, 2.864, 32.533], [6.272, 4.369, 30.36], [4.163, 5.652, 26.236], [4.129, 7.312, 28.261], [6.359, 8.731, 28.295], [6.266, 10.357, 26.236], [4.029, 5.759, 30.36], [4.129, 7.312, 32.459], [6.359, 8.731, 32.425], [6.274, 10.359, 30.36]]}, "superlattice_after_relaxing": {"cell_A": [[8.323, 0.0, 0.0], [0.0, 11.77, 0.0], [0.0, 0.0, 33.453]], "symbols": ["Cd", "Se", "Mg", "Se", "Mg", "Se", "Cd", "Se", "Cd", "Se", "Zn", "Se", "Cd", "Se", "Mg", "Se", "Mg", "Se", "Zn", "Se", "Mg", "Se", "Cd", "Se", "Cd", "Se", "Zn", "Se", "Zn", "Se", "Cd", "Se", "Cd", "Se", "Mg", "Se", "Mg", "Se", "Cd", "Se", "Cd", "Se", "Zn", "Se", "Cd", "Se", "Mg", "Se", "Mg", "Se", "Zn", "Se", "Mg", "Se", "Cd", "Se", "Cd", "Se", "Zn", "Se", "Zn", "Se", "Cd", "Se", "Al", "As", "Al", "As", "Al", "As", "Al", "As", "Al", "As", "Al", "As", "Al", "As", "Al", "Sb", "Al", "As", "Al", "As", "Al", "As", "Al", "Sb", "Al", "Sb", "Al", "Sb", "Al", "Sb", "Al", "Sb", "Al", "As", "Al", "As", "Al", "As", "Al", "As", "Al", "As", "Al", "As", "Al", "As", "Al", "Sb", "Al", "As", "Al", "As", "Al", "As", "Al", "Sb", "Al", "Sb", "Al", "Sb", "Al", "Sb", "Al", "Sb"], "positions_A": [[-0.001, 11.827, 0.968], [8.271, 1.419, 3.276], [2.102, 2.779, 3.141], [2.046, 4.198, 1.011], [8.328, 11.581, 5.247], [0.006, 1.215, 7.374], [2.114, 2.804, 7.337], [2.206, 4.32, 5.173], [8.297, 5.89, 0.906], [8.325, 7.375, 3.126], [2.099, 8.677, 3.226], [2.098, 10.149, 1.185], [8.318, 5.765, 5.219], [0.053, 7.213, 7.417], [2.112, 8.696, 7.402], [2.085, 10.101, 5.235], [4.169, 11.71, 0.967], [4.21, 1.327, 3.145], [6.217, 2.758, 3.216], [6.269, 4.137, 1.161], [4.159, 11.596, 5.217], [4.161, 1.134, 7.411], [6.215, 2.795, 7.372], [6.129, 4.276, 5.166], [4.179, 5.791, 1.174], [4.168, 7.306, 3.353], [6.231, 8.681, 3.184], [6.233, 10.123, 1.141], [4.178, 5.78, 5.282], [4.118, 7.114, 7.337], [6.217, 8.702, 7.365], [6.242, 10.139, 5.148], [0.012, 11.609, 9.643], [8.266, 1.416, 11.778], [2.104, 2.786, 11.673], [2.079, 4.195, 9.573], [8.322, 11.592, 13.782], [0.027, 1.323, 15.889], [2.089, 3.016, 16.005], [2.192, 4.326, 13.692], [8.311, 5.786, 9.628], [8.325, 7.416, 11.706], [2.109, 8.718, 11.7], [2.152, 10.038, 9.618], [8.314, 5.765, 13.771], [0.065, 7.196, 16.03], [2.116, 8.77, 15.924], [2.089, 10.115, 13.729], [4.165, 11.614, 9.622], [4.211, 1.338, 11.706], [6.212, 2.784, 11.677], [6.241, 4.155, 9.645], [4.165, 11.617, 13.797], [4.136, 1.291, 15.961], [6.236, 2.965, 15.96], [6.135, 4.281, 13.634], [4.171, 5.787, 9.623], [4.165, 7.318, 11.787], [6.218, 8.711, 11.661], [6.185, 10.071, 9.63], [4.171, 5.756, 13.698], [4.108, 7.081, 15.797], [6.205, 8.751, 15.899], [6.237, 10.141, 13.639], [0.117, 0.141, 18.024], [0.031, 1.68, 19.968], [2.07, 3.105, 20.077], [2.07, 4.544, 18.094], [0.003, 0.374, 22.086], [0.027, 1.679, 24.194], [2.063, 3.099, 24.203], [2.027, 4.484, 22.141], [0.01, 5.905, 18.098], [0.056, 7.444, 20.051], [1.975, 9.015, 19.925], [2.059, 10.437, 17.936], [0.112, 6.063, 22.126], [0.048, 7.442, 24.207], [1.981, 8.998, 24.293], [2.045, 10.504, 22.113], [4.031, 0.104, 18.108], [4.124, 1.678, 20.026], [6.246, 3.011, 19.925], [6.263, 4.544, 18.014], [4.155, 0.315, 22.12], [4.127, 1.675, 24.21], [6.252, 3.008, 24.29], [6.271, 4.503, 22.11], [4.161, 5.828, 17.899], [4.127, 7.476, 19.938], [6.365, 8.864, 20.076], [6.251, 10.462, 18.015], [4.027, 5.895, 22.044], [4.129, 7.451, 24.16], [6.357, 8.877, 24.201], [6.276, 10.506, 22.133], [0.095, 0.242, 26.213], [0.03, 1.684, 28.223], [2.061, 3.113, 28.283], [2.047, 4.511, 26.237], [-0.001, 0.354, 30.303], [0.009, 1.657, 32.373], [2.085, 2.991, 32.353], [2.022, 4.491, 30.368], [0.011, 5.969, 26.217], [0.048, 7.435, 28.232], [1.979, 8.993, 28.203], [2.041, 10.505, 26.247], [0.103, 6.08, 30.314], [0.024, 7.503, 32.329], [1.999, 8.923, 32.526], [2.056, 10.505, 30.387], [4.046, 0.205, 26.225], [4.124, 1.689, 28.225], [6.253, 3.015, 28.198], [6.281, 4.51, 26.24], [4.155, 0.328, 30.301], [4.132, 1.599, 32.4], [6.219, 2.915, 32.494], [6.271, 4.517, 30.39], [4.161, 5.806, 26.209], [4.124, 7.444, 28.258], [6.354, 8.86, 28.351], [6.26, 10.487, 26.279], [4.029, 5.896, 30.369], [4.151, 7.441, 32.473], [6.337, 8.888, 32.496], [6.262, 10.509, 30.418]]}, "run_times": ["r²SCAN+rVV10 relaxation of a strained layer in VASP, 2 runs (32 atoms): 1,984 to 2,015 s each on 16 vCPUs (AMD EPYC, Intel Xeon).", "r²SCAN and HSE06 levels of a strained layer in VASP, 2 runs (32 atoms): 509 to 1,627 s each on 16 vCPUs (AMD EPYC).", "r²SCAN levels of a strained layer, without and with spin–orbit coupling, in VASP, 2 runs (32 atoms): 376 to 622 s each on 16 vCPUs (AMD EPYC, Intel Xeon).", "r²SCAN relaxation of the superlattice in VASP (128 atoms): 1,616 s on 60 vCPUs (Intel Xeon)."]}